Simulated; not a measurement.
{"formula": "La3Ni4", "space_group": "Cmcm", "property": "relaxed structure and formation energy", "method": {"name": "r²SCAN", "program": "dft", "known_error": "On alloys and other crystals with few anions or none in our tests, it missed measured formation enthalpies by 0.05 eV per atom and volumes by 1.5% on average. Its competing phases and elements may have used any of our builds. Put on one zero, their energies agreed within 0.13 meV per atom in nine of ten, but about one magnetic run in fifty ended in another state."}, "notes": ["The hull is built from a list of measured and predicted phases of these elements, in the same method. Most of those were relaxed by a learned potential and then loosely by DFT, which in a few left the potential's cell as it was.", "In our tests the cohesive energies of 22 transition metals missed by 0.4 eV per atom on average, and a compound carries its elements' errors in proportion.", "The states at the Fermi level are averaged over about 0.1 eV.", "A label such as La1 counts that element's sites, in the structure's order.", "The formation energy is relative to double hcp La and ferromagnetic fcc Ni."], "structure": {"cell": {"a": 4.351, "b": 9.321, "c": 13.841}, "sites": [["La", "4c", 0, 0.0389, 0.25], ["La", "8f", 0, 0.2553, 0.5981], ["Ni", "4a", 0, 0, 0], ["Ni", "4c", 0, 0.3405, 0.25], ["Ni", "8f", 0, 0.4536, 0.0837]], "relaxed_in": "r²SCAN", "before_relaxation": {"source": "a calculated one from the Alexandria database", "space_group": "Cmcm", "cell": {"a": 4.483, "b": 9.499, "c": 13.753}, "sites": [["La", "4c", 0, 0.0565, 0.25], ["La", "8f", 0, 0.2446, 0.5993], ["Ni", "4a", 0, 0, 0], ["Ni", "4c", 0, 0.3535, 0.25], ["Ni", "8f", 0, 0.4623, 0.0857]]}}, "values": {"formation_energy_eV_per_atom": -0.265, "energy_above_hull_meV_per_atom": 5, "cohesive_energy_eV_per_atom": 4.61, "band_gap_eV": 0.0, "states_at_fermi_level_per_eV_per_atom": 0.7, "unenhanced_sommerfeld_coefficient_mJ_per_K2_per_mol_of_atoms": 1.64, "density_g_per_cm3": 7.71, "volume_Å3_per_atom": 20.05, "magnetic_order": "none", "dimensions_of_bonding": 3, "is_polar": false, "nearest_neighbours_Å": {"Ni–Ni": 2.47, "La–Ni": 2.72}, "neighbours": {"La1": "9 Ni (3 at 2.81 to 2.85 and 6 at 3.27 to 3.48 Å) and 6 La (2 at 3.46 and 4 at 3.58 Å)", "La2": "9 Ni at 2.72 to 3.43 Å and 5 La (1 at 3.46, 2 at 3.48 and 2 at 3.58 Å)", "Ni1": "4 Ni at 2.50 Å and 8 La (2 at 2.74, 4 at 3.43 and 2 at 3.48 Å) [distorted icosahedron]", "Ni2": "2 Ni at 2.53 Å (131° apart) and 7 La (1 at 2.81, 2 at 2.85 and 4 at 3.15 Å)", "Ni3": "4 Ni (1 at 2.47, 2 at 2.50 and 1 at 2.53 Å) and 6 La at 2.72 to 3.27 Å"}, "lowest_mixture_of_other_formulas": [{"formula": "LaNi", "space_group": "Cmcm", "share_of_atoms": 0.635, "formation_energy_eV_per_atom": -0.264, "structure_is_from": "the Materials Project"}, {"formula": "La7Ni16", "space_group": "I-42m", "share_of_atoms": 0.365, "formation_energy_eV_per_atom": -0.278, "structure_is_from": "the Materials Project"}], "energy_above_that_mixture_meV_per_atom": 5}, "notes_on_the_results": {"notes": ["DFT reaches this structure both by itself and after a learned potential has taken the relaxation's first steps. No distortion of lower symmetry was looked for, except any that an order of spins or orbitals brings, so the crystal may be unstable against one.", "Another structure of this formula, one built by analogy with a form of Ac₃Ni₄, in space group Immm, lies 5 meV per atom above the crystal, which counts as a tie, and its volume is about 6% larger.", "The relaxed crystal is itself among the listed phases, one from Alexandria.", "No lower state came from starting with parallel or opposed spins."]}, "run_times": {"relaxation_and_ground_state": ["The learned potential PET-OMat, first guess at the structure, which DFT may not use (14 atoms): 11 s on 4 vCPUs (AMD EPYC).", "r²SCAN single point, 14 runs: from 21 s (14 atoms, 30 k-points, spin-polarised) to 2.1 min (14 atoms, 120 k-points, spin-polarised, light settings) on 4 vCPUs, summing to 13 min.", "r²SCAN relaxation, 2 runs (14 atoms): 43 s (48 k-points, 5 steps) and 70 s (160 k-points, 6 steps) on 4 vCPUs (Intel Xeon).", "r²SCAN single point with band energies (14 atoms, 225 k-points, bands at 147 k-points): 84 s on 4 vCPUs (Intel Xeon 6975P-C).", "Together these used 66 vCPU-minutes."]}}